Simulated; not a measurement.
{"formula": "ZnCr2Se4", "space_group": "Fd-3m", "property": "the band gap in the modified Becke–Johnson potential, a semilocal stand-in for a hybrid", "method": {"name": "the mBJ potential, starting from the crystal as relaxed in r²SCAN", "program": "VASP 6.6.1", "run_in": "mBJ", "in_general": "Tran and Blaha's potential (2009) is made for gaps. It is self-consistent on the ground state's structure and magnetic order, without spin–orbit coupling. In our tests against measured gaps, it erred by 0.2 eV without bias for 29 common s–p semiconductors, where r²SCAN was 0.55 too low. mBJ averaged 0.7 too low for wide-gap insulators, 0.4 for empty d shells and 1.3 for copper(I). Open d shells can be far off. VASP gives the potential and its levels, and our own scripts find the band edges.", "caveats": ["The authors of mBJ fitted its two parameters to the measured band gaps of 23 solids, and this crystal may have been among them."]}, "values": {"band_gap_in_mBJ_in_eV": 0.92, "excess_of_the_least_direct_gap_over_the_band_gap_in_mBJ_in_eV": 0.05}, "structure": {"origin_choice": 2, "cell": {"a": 10.536}, "sites": [["Zn", "8a", 0.125, 0.125, 0.125], ["Cr", "16d", 0.5, 0.5, 0.5], ["Se", "32e", 0.2594, 0.2594, 0.2594]], "relaxed_in": "r²SCAN", "starting_structure": "a calculated one from the Materials Project"}, "notes_on_the_results": {"notes": ["Band gap in mBJ, by VASP, on the structure and in the magnetic order that r²SCAN gave: 0.92 eV, from the top of the valence bands at Γ in the majority spin to the bottom of the conduction bands at Γ in the other. The least direct gap within one spin is 0.97 eV, at Γ.", "The potential's strength c, which follows from the cell's mean of |∇ρ|/ρ, is 1.26. Becke and Johnson's own potential has c = 1.", "Band gap in r²SCAN itself, by our DFT code in the ground state: 0.68 eV, from the top of the valence bands at Γ in the majority spin to the bottom of the conduction bands at Γ in the other.", "Moments within atomic spheres in mBJ: Cr 2.69 μB (r²SCAN has 2.92)."]}, "run_times": {"this_calculation": ["VASP, mBJ ground state and band-edge search, including its r²SCAN start (14 atoms, 4×4×4 k-mesh, spin-polarised): 6.7 min on 16 vCPUs (AMD EPYC)."]}}